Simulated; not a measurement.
{"formula": "K2MgCl4", "space_group": "I4/mmm", "property": "surface energy and band edges", "of": {"face": "(0 0 1)", "termination": "Cl, with K at 0.30 Å beneath it as cut"}, "method": {"name": "r²SCAN+rVV10 on a slab, with HSE06 for the band edges that are marked so", "program": "our DFT code", "known_error": "In our tests on ten faces, ionisation energies were on average 0.4 eV off in HSE06 and 0.8 in r²SCAN, and up to 1.1 and 1.7 too low (MgO), and seven faces' affinities 0.3 and 0.4 eV off on average, and up to 0.9 and 1.2; the surface energy is untested."}, "notes": ["The cut breaks 8.3 K–Cl (3.06 Å) bonds per nm², for the two new faces together.", "The slab is bare and stoichiometric. A learned potential (PET-OMat) chose its cut and starting positions, from which r²SCAN+rVV10 relaxed it, with its middle held. A reconstruction may have been missed.", "The remaining notes are on the crystal's structure and ground state.", "The gap of a halide in r²SCAN+rVV10 is typically 25 to 35% too narrow, by our tests."], "caution": "The crystal's structure or ground state is in some doubt; see the notes after the results.", "values": {"surface_energy_J_per_m2": 0.2, "ionisation_energy_eV": 6.58, "electron_affinity_eV": 0.89, "ionisation_energy_hse06_eV": 7.15, "electron_affinity_hse06_eV": 0.77, "gap_at_face_eV": 5.69, "tensile_surface_stress_averaged_over_directions_N_per_m": 0.1, "outer_atoms_move_out_from_slab_middle_A": {"Cl": 0.01}}, "structure": {"cell": {"a": 4.896, "c": 15.502}, "sites": [["K", "4e", 0, 0, 0.3583], ["Mg", "2a", 0, 0, 0], ["Cl", "4c", 0, 0.5, 0], ["Cl", "4e", 0, 0, 0.1612]], "relaxed_in": "r²SCAN+rVV10", "starting_structure": "a calculated one from the Materials Project", "slab": {"atoms": 21, "thickness_A": 23.3, "surface_cell": {"a": 4.9, "b": 4.9, "gamma": 90.0}}}, "ground_state": {"method": "r²SCAN+rVV10", "program": "our DFT code", "energy_above_hull_meV_per_atom": 14, "magnetic_order": "none"}, "notes_on_the_results": {"notes": ["The remaining notes are on the crystal's structure and ground state.", "Only estimates put some other structures of this formula higher, so one may still be lower. They rest partly on a stored DFT result in ABINIT's r²SCAN, shifted by a fit to the scale of our DFT code's r²SCAN+rVV10, and partly on a structure that a learned potential relaxed, and DFT didn't."]}, "run_times": {"this_property": ["The learned potential PET-OMat, first guess at the structure, which DFT may not use (7 atoms): 7 s on 4 vCPUs (Intel Xeon).", "The learned potential PET-OMat, screening and relaxations of candidate slabs, 3 runs (at most 128 atoms): from 89 s (1 face) to 6.6 min (14 faces) on 16 vCPUs (AMD EPYC), summing to 9.6 min.", "Our DFT code, r²SCAN+rVV10 relaxation in a fixed cell (14 atoms, 16 k-points, cell with vacuum, 5 steps): 24 s on 4 vCPUs (Intel Xeon).", "Our DFT code, r²SCAN+rVV10 relaxation in a fixed cell, 6 runs (cell with vacuum): from 5 s (21 atoms, 16 k-points, 3 steps) to 74 s (84 atoms, 4 k-points, 6 steps) on 16 vCPUs, summing to 3.7 min.", "Our DFT code, r²SCAN+rVV10 single point, 6 runs: from 9 s (7 atoms, 100 k-points) to 19 s (21 atoms, 25 k-points, cell with vacuum) on 4 vCPUs (Intel Xeon), summing to 81 s.", "Our DFT code, r²SCAN+rVV10 single point, 6 runs (cell with vacuum): from 20 s (70 atoms, 9 k-points) to 54 s (84 atoms, 6 k-points) on 16 vCPUs, summing to 3.8 min.", "Our DFT code, r²SCAN+rVV10 single point with band energies, 3 runs (cell with vacuum): from 9 s (21 atoms, 25 k-points, bands at 17 k-points) to 56 s (84 atoms, 6 k-points, bands at 14 k-points) on 16 vCPUs, summing to 2.0 min.", "Our DFT code, r²SCAN+rVV10 single point with band energies, 2 runs (7 atoms, bands at 1 k-point): 6 s (32 k-points) and 8 s (75 k-points) on 4 vCPUs (Intel Xeon).", "Our DFT code, HSE06 single point with band energies (7 atoms, 32 k-points, bands at 1 k-point): 8 s on 16 vCPUs (Intel Xeon).", "Our DFT code, HSE06 single point, 2 runs (cell with vacuum): 6 s (14 atoms, 9 k-points) and 1.8 min (42 atoms, 4 k-points) on 16 vCPUs.", "Together these used 5.8 vCPU-hours.", "These runs were for 4 cuts of its faces together."]}}